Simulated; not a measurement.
{"fragment": "cyclo[CH2CH2CHCHCH2CHCHCH]", "formula": "C8H11", "face": "θ-CuAl₂(001)", "about": "Part of a network of reactions for the thermal atomic layer deposition of CuAl2 on itself. The slab was cut from the crystal at rev-vdW-DF2's lattice (a = 6.044, c = 4.870 Å), and is 7.1 Å thick, with its lowest 55% of atoms held and Al outermost. In rev-vdW-DF2 it had the lowest surface energy of 29 endings of 9 low-index faces that aren't polar, each in its smallest cell, at chemical potentials midway between those of the film's equilibria with its two neighbouring solids. In rev-vdW-DF2's tests of this slab with Cl, CO and an adatom, a finer k-mesh than the energies' moved an energy of adsorption by up to 0.07 eV (5.8%), a wider cell (where the site was the same) by 0.02 eV (1.8%), and more held layers by 0.10 eV (8.0%), where the percentages are of those energies' mean size. The film is taken to be this form of the crystal, though it may grow in another, or be amorphous.", "method": "Plane-wave PAW DFT. rev-vdW-DF2 made the structures and vibrations, from starts that learned potentials proposed, and r²SCAN+rVV10, optB88-vdW and RPBE are single points on those structures. optB88-vdW is close kin to rev-vdW-DF2, so their agreement shows little, and RPBE has no dispersion, so it binds large fragments too weakly. A star marks what is adsorbed. Each fragment is alone in its cell on a clean face, where a film that grows is crowded and rough. Energies are electronic, with no zero-point energy unless they say so. The slab is Al64Cu24, with its lowest 48 atoms held, in a cell of 1.46 nm² by 27.5 Å, with a dipole correction. Its k-mesh is 3×3 for structures and 3×3 for energies, which are extrapolated from a Gaussian smearing of 0.2 eV. Each energy had a search for lower electronic states. rev-vdW-DF2's also tested for a magnet, and the other methods have spin only where it found one. Free molecules and solids were relaxed in rev-vdW-DF2 too, in cells and meshes of their own, and each method has one cutoff for them and the slab. Atoms count as bonded within 1.22 times the sum of their covalent radii plus 0.1 Å, and hollows of different stacking aren't told apart. Wavenumbers are with the slab held still, so by the reduced mass the stretch of a bond to one of its atoms is too low, by up to about half where that atom is much the lighter.", "search": "The learned potential PET-MAD relaxed 112 starts, which were made by docking it at random sites. It then tried 96 changes to the lowest. Another learned potential relaxed 144 more starts. DFT relaxed 5 of the proposed structures.", "known_errors": ["Against 9 binding energies of H, O and small molecules on Ru, Rh and Ir, derived from measurements, the mean absolute error was 0.33 eV (29% of the mean size) in rev-vdW-DF2, 0.49 (43%) in r²SCAN+rVV10, 0.33 (29%) in optB88-vdW and 0.29 (25%) in RPBE. In rev-vdW-DF2, all of them were too strong. RPBE's error is mostly that of NH₃ and two alkanes, which it binds too weakly or not at all. In rev-vdW-DF2, 7 differences between them of over 0.2 eV (0.61 on average) were 25% off, and 100% had the right sign. So rev-vdW-DF2 missed our pass mark (0.2 eV and 25%, with differences under 50% off and 85% right in sign). Trends between faces are barely tested. No measured case had a halogen, a precursor or a large ligand, or was on Mo or a compound.", "A random 75 early fragments were searched again, about three times as hard and from another seed. In rev-vdW-DF2 that found a state over 0.1 eV lower (3% of a mean formation energy) in 6 of them, by at most 0.8 eV. The larger ones among them had had about 50 to 65 starts on PET-MAD, where later ones have 112."], "first_starts_that_became_something_else_on_PET-MAD": {"[CH]1[CH][CH2][CH]2[CH][CH]2[CH2][CH2]1*": 1}, "formation_energy_eV": {"reaction": "8 CH4(g) → cyclo[CH2CH2CHCHCH2CHCHCH]* + 10.5 H2(g)", "rev-vdW-DF2": 7.13, "r²SCAN+rVV10": 8.17, "optB88-vdW": 6.99, "RPBE": 9.55, "range": "2.56 eV, 32% of their mean size (1.18 eV without RPBE)", "signs": "agree"}, "in_rev-vdW-DF2": {"bonded": "C to 1 Al (×4)", "bonds_to_the_slab_Å": {"C3–Al(s)": [2.12], "C8–Al(s)": [2.06], "C10–Al(s)": [2.05], "C18–Al(s)": [2.34]}, "own_bonds_Å": {"C1–C3": 1.44, "C3–C5": 1.53, "C5–C8": 1.53, "C8–C10": 1.54, "C10–C12": 1.54, "C12–C15": 1.53, "C1–C18": 1.4, "C15–C18": 1.52}, "bader_charge_e": -2.05, "bader_charges_e": {"C1": -0.07, "C3": -0.48, "C5": 0.06, "C8": -0.58, "C10": -0.58, "C12": 0.05, "C15": 0.05, "C18": -0.35}, "work_function_eV": {"clean": 4.06, "with_it": 3.86}, "largest_move_of_a_slab_atom_Å": 0.53, "poses_and_their_eV_above_it_on_the_structures_mesh": [["C to 1 Al (×4)", 0.0], ["C to 1 Al (×4)", 0.13], ["C to 1 Al (×3)", 0.25], ["C to 1 Al (×5)", 0.48]], "structure_Å": "C1 0.00 0.00 2.45; H2 -1.09 0.12 2.33; C3 0.69 1.25 2.26; H4 -0.05 2.06 2.36; C5 2.02 1.69 2.88; H6 2.02 2.79 2.87; H7 2.00 1.41 3.95; C8 3.32 1.19 2.24; H9 4.14 1.55 2.89; C10 3.40 -0.34 2.12; H11 4.48 -0.58 2.02; C12 2.87 -1.15 3.32; H13 3.66 -1.84 3.66; H14 2.67 -0.48 4.17; C15 1.63 -2.01 3.07; H16 1.90 -2.83 2.37; H17 1.36 -2.52 4.01; C18 0.36 -1.35 2.58; H19 -0.52 -1.98 2.76; Al(s) 0.80 1.26 0.14; Al(s) 3.76 2.06 0.43; Al(s) 2.91 -0.87 0.20; Al(s) -0.04 -1.70 0.30"}, "run_times": ["a search for a fragment's poses with the learned potential PET-MAD (107 atoms): 902 s on 16 vCPUs (AMD EPYC).", "relaxations with a learned potential, and not DFT (107 atoms): 28 s on one shared H100.", "rev-vdW-DF2 relaxation of a slab, 6 runs (88 to 107 atoms): 45 to 806 s each on 16 vCPUs (AMD EPYC, Intel Xeon).", "rev-vdW-DF2 single point on a slab, with a search for lower electronic states, 3 runs (88 to 107 atoms): 40 to 265 s each on 16 vCPUs (AMD EPYC).", "r²SCAN+rVV10 single point on a slab, with a search for lower electronic states, 2 runs (88 to 107 atoms): 124 to 169 s each on 16 vCPUs (AMD EPYC).", "optB88-vdW single point on a slab, with a search for lower electronic states, 2 runs (88 to 107 atoms): 56 to 83 s each on 16 vCPUs (AMD EPYC, Intel Xeon).", "RPBE single point on a slab, with a search for lower electronic states, 2 runs (88 to 107 atoms): 32 to 129 s each on 16 vCPUs (AMD EPYC, Intel Xeon).", "rev-vdW-DF2 force constants of an adsorbate by finite differences in the DFT code, 4 runs (107 atoms): 562 to 2,191 s each on 16 vCPUs (AMD EPYC, Intel Xeon)."]}